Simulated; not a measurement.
{"property": "adsorption energy", "adsorbate": "MoOCl4", "adsorbate_name": "tetrachlorooxomolybdenum", "adsorbate_formula": "Cl4MoO", "surface": "bare monoclinic ZrO₂(-111)", "series": ["Adsorption of compounds of Mo on bare monoclinic ZrO₂(-111), changing the ligands", "Adsorption of MoOCl4 on bare oxides, changing the oxide"], "definition": "The energy of the slab with one adsorbate, less those of the relaxed clean slab and the free adsorbate, so that a negative one means binding. It has no zero-point, thermal or spin–orbit term.", "method": "Plane-wave PAW DFT, with a dipole correction and Gaussian smearing of 0.01 eV, extrapolated to none. r²SCAN+rVV10 relaxed the slabs at a cutoff of 570 eV with the Γ point. rev-vdW-DF2, RPBE-D3, HSE06-D3 and ωB97M-V are self-consistent single points on those structures, at 510 eV (570 for ωB97M-V). D3 is the dftd3 library's, with zero damping for RPBE and Becke–Johnson damping for HSE06. The free adsorbate is in a box, at Γ. The DFT code's cutoffs are the middle of a smooth edge, and its single points have its search for lower electronic states. The slab's runs have no spin, and that with the adsorbate was tested for a magnetic state.", "slab": "The slab was cut from the bulk crystal, with 3 trilayers, of which the lowest is held. Its back is bare and relaxed. Its cell has 72 O and 36 Zr, and one adsorbate on one side, which is 0.75 per nm².", "search": "The learned potential PET-MAD with D3 and another learned potential proposed poses from 208 starts and 48 further moves. DFT took a few steps in 10 trials, and went on to relax 4. The search was for the whole molecule, and didn't look for its reactions, whose products may lie much lower. Starts were put in contact, so a barrier may lie between the gas and a structure here.", "known_errors": "Against 25 measured energies of small molecules on bare MgO, TiO₂ and ZnO, r²SCAN+rVV10 passed our check. It missed them by 0.12 eV on average (20% of their mean), always binding too strongly, and changes between like cases by 0.08 eV (23%). The other methods' errors in the energies were 9% in rev-vdW-DF2, 17% in RPBE-D3, 24% in HSE06-D3 and 19% in ωB97M-V. None of those adsorbates had Cl or Mo, so this case counts as unchecked. In 76 adsorptions of molecules on silicon and, less often, its oxide and nitride, mostly weak ones, the mean differences from our values corrected to CCSD(T) were 8% (0.05 eV) for r²SCAN+rVV10, 10% for rev-vdW-DF2, 12% for ωB97M-V, 15% for RPBE-D3 and 17% for HSE06-D3. In 70 random cases, two searches that were at least as thorough as this one differed by over 0.05 eV in five (by up to 1.2 eV, or about 50%), and in a sixth only one of them found a minimum with the molecule whole. So a lower structure is missed in a few per cent or more. In 25 cases, 1.3 to 2 times the area moved the energy by 0.02 eV on average (1%), and 0.19 at most. In 27 cases on nine crystalline faces, a slab half as thick again moved it by 0.01 eV on average (1%) and 0.08 at most, but on rutile TiO₂(110) the thickness moved it by up to 0.3 eV (12%).", "doubts": ["Some of these results are doubtful; see the notes after them."], "adsorption_energy_eV": {"r²SCAN+rVV10": -3.04, "rev-vdW-DF2": -2.61, "RPBE-D3": -2.7, "HSE06-D3": -3.43, "ωB97M-V": -3.26}, "agreement": "The 5 functionals agree on the sign. They span 0.82 eV, or 27% of r²SCAN+rVV10's value.", "in_r²SCAN+rVV10": {"geometry": {"about": "A bond here is a distance within 0.4 Å of the sum of two covalent radii, or 0.3 Å with H.", "binding": "Its Mo is bonded to 1 O of the surface; 2 of its Cl are each bonded to 1 Zr of the surface.", "bonds_to_the_surface": {"adsorbate Mo (which had bonds to 4 Cl and 1 O) to surface O (which had bonds to 2 Zr)": {"ang": [1.83], "bond_index_ICOBI": [1.08]}, "adsorbate Cl (which had bonds to 1 Mo) to surface Zr (which had bonds to 6 O)": {"ang": [2.56, 2.68], "bond_index_ICOBI": [0.57, 0.42]}}, "height_of_its_lowest_Cl_over_the_outermost_O_ang": 1.27, "its_most_changed_bonds_free_and_adsorbed_ang": {"Mo–Cl": [[2.289, 2.702], [2.289, 2.591], [2.289, 2.279], [2.289, 2.289]], "Mo–O": [[1.651, 1.664]]}, "largest_move_in_the_slab_but_for_H_ang": {"O": 0.34}, "shortest_distance_to_its_periodic_images_ang": 7.83}, "parts_of_the_energy_eV": {"straining_the_slab": 2.09, "straining_the_adsorbate": 2.65, "joining_the_two_in_those_shapes": -7.78}, "rVV10's_term_within_the_whole_eV": -0.57, "bader_charges_e": {"net_on_the_adsorbate's_atoms": -0.38, "at_its_closest_bonds_before_and_after": {"adsorbate Mo (which had bonds to 4 Cl and 1 O)": [2.39, 2.53], "surface O (which had bonds to 2 Zr)": [-1.21, -1.11], "adsorbate Cl (which had bonds to 1 Mo)": [-0.44, -0.66], "surface Zr (which had bonds to 6 O)": [2.65, 2.66]}}, "dipole_of_the_free_adsorbate_debye": 0.21, "shift_of_the_vacuum_level_on_adsorption_eV": 0.8, "vibrations": {"about": "Harmonic and unscaled. The slab is fixed but for atoms bonded to the adsorbate (unless 6.5 or more times as heavy as their partner), so some modes are partly the slab's. The zero-point change is with all of it fixed. The adsorbed list has only modes with over 12% of their kinetic energy on the adsorbate, so it may lack the Mo–O stretching against the surface, in which mostly the slab's lighter atom moves. Modes against the surface are rough, and those under 100 cm⁻¹ aren't listed.", "free_per_cm": [1054, 408, 406, 394, 307, 260, 259, 224, 175, 158, 157], "adsorbed_per_cm": [1017, 427, 394, 376, 332, 295, 282, 279, 256, 242, 234, 223, 208, 200, 185, 169, 155, 146, 119, 112, 104], "change_of_zero_point_energy_on_adsorption_eV": 0.03}, "other_relaxed_structures": [{"binding": "Its Mo is bonded to 1 O of the surface; 2 of its Cl are each bonded to 1 Zr of the surface.", "closest_bonds": ["adsorbate Mo (which had bonds to 4 Cl and 1 O) to surface O (which had bonds to 2 Zr), 1.84 Å", "adsorbate Cl (which had bonds to 1 Mo) to surface Zr (which had bonds to 6 O), 2.57 Å"], "energy_from_the_same_zero_eV": -3.01}, {"binding": "Its Mo is bonded to 1 O of the surface; 3 of its Cl are each bonded to 1 Zr of the surface.", "closest_bonds": ["adsorbate Mo (which had bonds to 4 Cl and 1 O) to surface O (which had bonds to 2 Zr), 1.83 Å", "adsorbate Cl (which had bonds to 1 Mo) to surface Zr (which had bonds to 6 O), 2.61 Å"], "energy_from_the_same_zero_eV": -2.95}, {"binding": "It is split into Cl3MoO (bonded to the surface's O and Zr) and Cl (bonded to the surface's Zr). Within the adsorbate 1 Mo–Cl bond opened.", "energy_from_the_same_zero_eV": -3.02}], "structure": {"about": "In Å, from the slab's nearest atom, with z along the outward normal.", "cell_ang": [[11.97, 0.0, 0.0], [-4.981, 11.115, 0.0], [0.0, 0.0, 30.0]], "adsorbate": ["Mo 0.37 0.17 1.79", "O 2.01 -0.12 1.87", "Cl -2.21 0.93 1.55", "Cl 0.93 2.62 1.19", "Cl -0.39 -1.91 2.34", "Cl 0.04 1.08 3.86"], "nearest_atoms_of_the_slab": ["O 0.00 0.00 0.00", "Zr -1.95 0.84 -0.99", "Zr 1.39 2.95 -1.43", "O 2.69 -1.09 -0.63", "O -3.01 2.73 -0.65", "O -0.63 2.35 -1.35", "O 3.39 2.53 -0.76", "O -3.02 -1.18 -0.71", "O 0.24 4.75 -1.23", "O -0.35 -2.58 -1.14", "Zr 3.90 0.51 -1.28", "Zr 0.91 -1.05 -1.72", "O 1.81 0.95 -2.06"]}}, "orbital_levels_from_the_vacuum_eV": {"about": "A thin slab's edges differ from a thick crystal's, and may be those of either face. An empty level within 1.2 eV of the vacuum is left out.", "r²SCAN+rVV10": {"clean_slab_over_the_whole_zone": {"highest_filled": -6.85, "lowest_empty": -2.74}, "free_adsorbate": {"highest_filled": -7.88, "lowest_empty": -6.22}, "with_the_adsorbate_on_the_mesh": {"highest_filled": -7.68, "lowest_empty": -5.66, "shares_of_those_on_the_adsorbate": [0.01, 0.83]}}, "HSE06": {"clean_slab_over_the_whole_zone": {"highest_filled": -7.54, "lowest_empty": -2.34}, "free_adsorbate": {"highest_filled": -8.49, "lowest_empty": -6.0}, "with_the_adsorbate_on_the_mesh": {"highest_filled": -8.37, "lowest_empty": -5.38, "shares_of_those_on_the_adsorbate": [0.01, 0.83]}}}, "notes_on_the_results": {"doubts": ["It counts as whole, but has 1 Mo–Cl bond stretched by over 18%, and so has gone part of the way to a reaction."]}, "runs_below": "They are those on the slab with its adsorbate, and any that ran out of memory. The references' had like inputs, and are left out with their warnings. The first steps were stopped after six on purpose, which the DFT code can call a failure.", "run_times": ["relaxations with a learned potential, and not DFT (114 atoms): 25 s on one shared H100.", "search for poses with the learned potential PET-MAD-S 1.6.0 and D3 (114 atoms): 900 s on 16 vCPUs (AMD EPYC).", "r²SCAN+rVV10 first steps from several poses in the DFT code, 3 runs (114 atoms): 282 to 578 s each on 8 vCPUs (AMD EPYC, Intel Xeon).", "r²SCAN+rVV10 relaxation, 2 runs (114 atoms): 185 to 247 s each on 8 vCPUs (Intel Xeon).", "r²SCAN+rVV10 forces at displaced structures, for vibrations, in the DFT code (114 atoms): 6,168 s on 8 vCPUs (Intel Xeon).", "r²SCAN+rVV10 single point, 4 runs (114 atoms): 460 to 1,274 s each on 8 vCPUs (AMD EPYC, Intel Xeon).", "rev-vdW-DF2 and RPBE single points (114 atoms): 61 s on 8 vCPUs (Intel Xeon).", "HSE06 single point (114 atoms): 625 s on 8 vCPUs (Intel Xeon).", "ωB97M-V single point (114 atoms): 3,159 s on 8 vCPUs (Intel Xeon)."]}